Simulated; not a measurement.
{"formula": "Sc3CuO", "space_group": "Cmcm", "property": "shifts of the vibrations at Γ with pressure", "method": {"name": "harmonic modes at Γ, from force constants by perturbation theory in r²SCAN, in cells with 2% less and more volume, with the shape and atoms relaxed", "program": "The DFT code, with our own scripts for the modes and their slopes", "known_error": "In our only test on a metal, Sb, the slope was nearly twice the measured one, while in 14 insulators without moments, half of 62 measured slopes, all under 10 cm⁻¹ per GPa, were met within 0.4."}, "notes": ["A Grüneisen parameter is −d ln ν/d ln V, and a slope is that times the frequency over the bulk modulus, both at zero pressure and 0 K.", "In our tests, two codes' Grüneisen parameters differed by up to 0.15 for lines above 170 cm⁻¹, and mostly by up to 0.4 for those from 90 to 150, and none under 90 was compared. For a line near 90 cm⁻¹ that pressure softens fast, they were −5.9 and −4.4.", "In our tests on 20 non-magnetic metals in r²SCAN, 1.5 times the k-points along each axis changed the highest line's Grüneisen parameter by 3% or less in 18, and by 10 and 14% in the other two.", "The k-points can move a metal's low modes far: in our tests a denser mesh raised one by half in one metal, and made a large imaginary one real in another.", "The remaining notes are on the crystal's structure and ground state.", "r²SCAN binds monovalent Cu in oxides too weakly against divalent Cu and the metal, by about 0.1 eV for each Cu atom in our test against measurement. So it makes Cu₂O unstable against CuO and Cu, though the real one is stable."], "caution": "Some of these results are doubtful; see the notes after them.", "values": {"highest_mode_slope_cm-1_per_GPa": 6.3, "highest_mode_gruneisen_parameter": 1.76, "least_gruneisen_parameter_of_modes_from_50_cm-1": 0.83, "modes": [{"frequency_cm-1": 112, "symmetry": "B1u", "allowed_in": "infrared", "gruneisen_parameter": 1.1, "slope_cm-1_per_GPa": 1.2, "kinetic_energy_and_motion": "Sc 69%, Cu 23%"}, {"frequency_cm-1": 114, "symmetry": "B1g", "allowed_in": "Raman", "gruneisen_parameter": 1.5, "slope_cm-1_per_GPa": 1.6, "kinetic_energy_and_motion": "Cu 66%, Sc 34%"}, {"frequency_cm-1": 129, "symmetry": "Ag", "allowed_in": "Raman", "gruneisen_parameter": 1.5, "slope_cm-1_per_GPa": 1.8, "kinetic_energy_and_motion": "Cu 73%, Sc 27%"}, {"frequency_cm-1": 129, "symmetry": "B3g", "allowed_in": "Raman", "gruneisen_parameter": 1.7, "slope_cm-1_per_GPa": 2.0, "kinetic_energy_and_motion": "Cu 74%, Sc 26%"}, {"frequency_cm-1": 145, "symmetry": "Au", "allowed_in": "neither Raman nor infrared", "gruneisen_parameter": 1.0, "slope_cm-1_per_GPa": 1.3, "kinetic_energy_and_motion": "Sc 94%"}, {"frequency_cm-1": 157, "symmetry": "B1u", "allowed_in": "infrared", "gruneisen_parameter": 2.1, "slope_cm-1_per_GPa": 3.1, "kinetic_energy_and_motion": "Sc 51%, Cu 47%"}, {"frequency_cm-1": 166, "symmetry": "Ag", "allowed_in": "Raman", "gruneisen_parameter": 1.6, "slope_cm-1_per_GPa": 2.4, "kinetic_energy_and_motion": "Sc 81%, Cu 19%"}, {"frequency_cm-1": 169, "symmetry": "B2g", "allowed_in": "Raman", "gruneisen_parameter": 2.1, "slope_cm-1_per_GPa": 3.3, "kinetic_energy_and_motion": "Sc 100%"}, {"frequency_cm-1": 172, "symmetry": "B3u", "allowed_in": "infrared", "gruneisen_parameter": 1.56, "slope_cm-1_per_GPa": 2.5, "kinetic_energy_and_motion": "Cu 70%, Sc 28%"}, {"frequency_cm-1": 173, "symmetry": "B2u", "allowed_in": "infrared", "gruneisen_parameter": 1.74, "slope_cm-1_per_GPa": 2.8, "kinetic_energy_and_motion": "Cu 62%, Sc 36%"}, {"frequency_cm-1": 179, "symmetry": "B1g", "allowed_in": "Raman", "gruneisen_parameter": 2.11, "slope_cm-1_per_GPa": 3.6, "kinetic_energy_and_motion": "Sc 71%, Cu 29%"}, {"frequency_cm-1": 186, "symmetry": "B3g", "allowed_in": "Raman", "gruneisen_parameter": 1.97, "slope_cm-1_per_GPa": 3.5, "kinetic_energy_and_motion": "Sc 76%, Cu 24%"}, {"frequency_cm-1": 196, "symmetry": "B2u", "allowed_in": "infrared", "gruneisen_parameter": 1.73, "slope_cm-1_per_GPa": 3.2, "kinetic_energy_and_motion": "Sc 92%"}, {"frequency_cm-1": 213, "symmetry": "B3g", "allowed_in": "Raman", "gruneisen_parameter": 1.59, "slope_cm-1_per_GPa": 3.2, "kinetic_energy_and_motion": "Sc 98%"}, {"frequency_cm-1": 232, "symmetry": "B1g", "allowed_in": "Raman", "gruneisen_parameter": 0.83, "slope_cm-1_per_GPa": 1.8, "kinetic_energy_and_motion": "Sc 95%"}, {"frequency_cm-1": 234, "symmetry": "B2u", "allowed_in": "infrared", "gruneisen_parameter": 1.34, "slope_cm-1_per_GPa": 3.0, "kinetic_energy_and_motion": "Sc 98%"}, {"frequency_cm-1": 244, "symmetry": "B3u", "allowed_in": "infrared", "gruneisen_parameter": 1.26, "slope_cm-1_per_GPa": 2.9, "kinetic_energy_and_motion": "Sc 98%"}, {"frequency_cm-1": 248, "symmetry": "B1u", "allowed_in": "infrared", "gruneisen_parameter": 0.98, "slope_cm-1_per_GPa": 2.3, "kinetic_energy_and_motion": "Sc 93%"}, {"frequency_cm-1": 255, "symmetry": "Ag", "allowed_in": "Raman", "gruneisen_parameter": 1.58, "slope_cm-1_per_GPa": 3.8, "kinetic_energy_and_motion": "Sc 92%"}, {"frequency_cm-1": 283, "symmetry": "Ag", "allowed_in": "Raman", "gruneisen_parameter": 1.57, "slope_cm-1_per_GPa": 4.2, "kinetic_energy_and_motion": "Sc 99%"}, {"frequency_cm-1": 285, "symmetry": "B3g", "allowed_in": "Raman", "gruneisen_parameter": 1.6, "slope_cm-1_per_GPa": 4.3, "kinetic_energy_and_motion": "Sc 100%"}, {"frequency_cm-1": 327, "symmetry": "B1u", "allowed_in": "infrared", "gruneisen_parameter": 2.65, "slope_cm-1_per_GPa": 8.2, "kinetic_energy_and_motion": "O 85%; stretches Sc–O"}, {"frequency_cm-1": 342, "symmetry": "B2u", "allowed_in": "infrared", "gruneisen_parameter": 2.14, "slope_cm-1_per_GPa": 6.9, "kinetic_energy_and_motion": "O 93%; stretches Sc–O"}, {"frequency_cm-1": 362, "symmetry": "B1u", "allowed_in": "infrared", "gruneisen_parameter": 1.98, "slope_cm-1_per_GPa": 6.7, "kinetic_energy_and_motion": "O 91%; stretches Sc–O"}, {"frequency_cm-1": 365, "symmetry": "Au", "allowed_in": "neither Raman nor infrared", "gruneisen_parameter": 2.11, "slope_cm-1_per_GPa": 7.2, "kinetic_energy_and_motion": "O 94%; stretches Sc–O"}, {"frequency_cm-1": 367, "symmetry": "B2u", "allowed_in": "infrared", "gruneisen_parameter": 1.85, "slope_cm-1_per_GPa": 6.4, "kinetic_energy_and_motion": "O 95%; stretches Sc–O"}, {"frequency_cm-1": 379, "symmetry": "B3u", "allowed_in": "infrared", "gruneisen_parameter": 1.76, "slope_cm-1_per_GPa": 6.3, "kinetic_energy_and_motion": "O 89%; stretches Sc–O"}], "bulk_modulus_GPa": 106, "percent_change_of_axes_for_1_percent_of_volume": {"a": 0.29, "b": 0.4, "c": 0.31}}, "structure": {"cell": {"a": 3.29, "b": 11.266, "c": 8.659}, "sites": [["Sc", "4c", 0, 0.0579, 0.25], ["Sc", "8f", 0, 0.3713, 0.06], ["Cu", "4c", 0, 0.7477, 0.25], ["O", "4a", 0, 0, 0]], "relaxed_in": "r²SCAN", "starting_structure": "a calculated one from the Alexandria database"}, "ground_state": {"method": "r²SCAN", "program": "dft", "energy_above_hull_meV_per_atom": 60, "magnetic_order": "none"}, "notes_on_the_results": {"notes": ["At least one of the three cells has moments above our threshold. The force constants leave all moments out, and the bulk modulus includes them.", "If it's really a metal, free electrons largely hide the infrared lines.", "A separate calculation of its harmonic spectrum, by frozen waves, found no imaginary mode at its own wavevectors.", "The remaining notes are on the crystal's structure and ground state.", "The crystal lies 60 meV per atom above another structure of this formula, one from our own calculations in space group R-3c."]}, "run_times": {"this_property": ["r²SCAN relaxation in a fixed cell, 3 runs (10 atoms, 600 k-points, spin-polarised, 3 steps): 43 s to 1.8 min each on 16 vCPUs (AMD EPYC), summing to 3.9 min.", "r²SCAN relaxation in a fixed cell (10 atoms, 600 k-points, spin-polarised, 2 steps): 1.9 min on 4 vCPUs (AMD EPYC 9R45).", "r²SCAN relaxation in a fixed cell, 4 runs (10 atoms, 600 k-points, spin-polarised): from 35 s (3 steps) to 81 s (2 steps) on 16 vCPUs, summing to 3.5 min.", "r²SCAN DFPT Γ-point phonons with their ground state, 3 runs (10 atoms, 600 k-points): 14 to 26 min each on 16 vCPUs, summing to 60 min.", "Together these used 18 vCPU-hours."]}}